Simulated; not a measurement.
{"material": "amorphous La₂Hf₂O₇", "defect": "Y in place of La", "method": "These results are calculated by density functional theory, in the hybrid HSE06 unless a key names another functional. The film is modelled by 6 periodic cells, with no surface, which were chosen from 8 for a low energy and a wide gap. First the learned potential PET-MAD-S 1.6 quenched them from the melt at about 80 K/ps, with springs to keep hot anions from pairing. r²SCAN then aged each by keeping whichever of over 100 local disturbances lowered it, and r²SCAN+rVV10 relaxed it to zero stress. Plain r²SCAN then relaxed its atoms once more. Each site is a random La atom of a cell. The film only relaxes about the defect, and isn't melted or annealed with it, so an impurity that was there during growth may be bonded otherwise. Our plane-wave PAW DFT code relaxed each charge at fixed volume and spin, first in r²SCAN (500 eV) from distorted starts and from the neighbouring charges' structures, and then in HSE06 (450 eV) from the best of those, at Γ. Spin–orbit coupling and zero-point motion are left out. Charged cells have Kumagai and Oba's correction, and vertical levels that of Gake et al., both in our own code, with the film's dielectric constants from perturbation theory in r²SCAN, at Γ in one to three of its cells.", "known_error": "In our tests, mostly on vacancies, H and main-group guests in oxides and nitrides, a site's thermodynamic level in HSE06 moved by 0.05 eV in VASP at the same structures (root mean square), by 0.2 in a cell four times as large, and by 0.2 with 60% more starts, which moved a mean of six sites by 0.1. Most hardly moved, and a few by 1 eV or more. Those starts moved HSE06's vertical levels by 0.4 eV, and formation energies in both HSE06 and r²SCAN by 0.2, apart from two sites in Si₃N₄. Where we compared them, HSE06's gaps of such cells lay from about 1.5 eV under measured ones (SiO₂ and AlN) to about 1 over (Nb₂O₅), so whether a level near an edge is in a real film's gap isn't settled.", "check_against_measurements": "In HSE06, eleven vertical levels in amorphous oxides were 0.9 eV from measured absorption, photoemission and detrapping energies (root mean square), which misses our bar of 0.6, though an absorption also has the attraction that these leave out. The error in a change was 1.2 eV, against 2.1 for predicting none. HSE06's thermodynamic levels in two silicate glasses failed against redox potentials in melts: under 80% of pairs were in order, and changes were worse than predicting none. A melt compensates each charge and these cells don't, and the errors follow the defect's charge, by about 1 eV for each unit.", "definitions": "A level is the Fermi level at which two relaxed charges are equal in energy, whatever barrier lies between them. A vertical level keeps the atoms of its first charge, and has no attraction between electron and hole. Each method's edges are its own highest filled and lowest empty levels of the same cell with nothing added. They can be tail states, and they and the film's own traps can lie on the miscoordinated atoms that a fast quench leaves. U is the level at which a charge gains an electron less that at which it loses one. It is given only at sites where every carrier is on or beside the defect, and the spin on the Y changes in both steps with no bond between anions made or broken, so its mean needn't be the difference of the mean levels. A carrier counts as spread if under about half of it lies in a sphere of 15 atoms' volume. So small a cell can't hold a shallow, hydrogen-like state. A state with no unpaired electron is spin-restricted. Each method has its own state of each charge, which is the lowest that it found, except that one with a spread carrier has to be 0.7 eV lower to count, and one with a carrier trapped elsewhere 0.5 eV. Charges that weren't tried can be lower, as the film itself can trap further carriers. A bond is any contact within 0.45 Å of the covalent radii's sum that no third atom bridges at over 80°. Formation energies have the Fermi level at the method's own valence edge, and exchange atoms with hcp Y and double hcp La. They leave out what the glass itself gained, where undoing the defect shows a gain. If the Y held all the change, its formal valence would be the charge plus 3. An atom's spin or share is that in its Voronoi cell.", "charges_tried": ["+1", "0", "−1"], "site": "5 of 6", "place_angstrom": [8.66, 9.44, 10.55], "bonds_of_the_La_that_was_there_in_r2scan": "O at 2.40, O at 2.40, O at 2.41, O at 2.46, O at 2.48, O at 2.63, O at 2.85, O at 3.18 Å", "the_host_cells_atoms_by_number_of_bonds_in_r2scan": {"Hf": {"5": 2, "6": 14, "7": 4}, "La": {"5": 2, "6": 7, "7": 5, "8": 5, "9": 1}, "O": {"3": 24, "4": 44, "5": 2}}, "structure_before_relaxing_made_from_the_r2scan_host": {"lattice_angstrom": [[11.899, -0.365, -0.231], [-0.368, 11.691, 0.046], [-0.236, 0.042, 11.936]], "positions_angstrom": {"Hf1": [4.36, 4.83, 10.42], "Hf2": [-0.36, 4.42, 7.81], "Hf3": [10.73, 1.44, 4.86], "Hf4": [8.72, 1.17, 11.61], "Hf5": [6.65, 6.74, 0.29], "Hf6": [11.74, 10.72, 6.38], "Hf7": [5.4, 2.03, 7.09], "Hf8": [2.79, 7.73, 11.57], "Hf9": [5.61, 8.45, 5.95], "Hf10": [6.0, 10.25, 0.56], "Hf11": [6.5, 5.55, 7.18], "Hf12": [2.76, 11.02, 0.64], "Hf13": [8.7, 8.66, 7.18], "Hf14": [7.12, 3.21, 9.58], "Hf15": [0.74, 11.74, 2.92], "Hf16": [0.23, 8.79, 0.29], "Hf17": [10.09, 6.16, 1.78], "Hf18": [4.62, 1.49, 10.52], "Hf19": [5.5, 7.94, 9.35], "Hf20": [1.85, 5.92, 2.36], "La21": [-0.14, 8.06, 8.84], "La22": [0.71, 4.79, 11.11], "La23": [3.4, 2.8, 1.83], "La24": [7.31, 3.71, 1.19], "La25": [11.99, 7.3, 4.8], "La26": [2.93, 6.33, 7.58], "La27": [9.12, 5.72, 10.31], "La28": [10.98, 2.93, 1.85], "La29": [7.02, 1.03, 3.57], "La30": [3.44, -0.05, 5.24], "La31": [1.87, 1.81, 8.21], "La32": [3.19, 10.28, 8.99], "La33": [7.8, 8.74, 3.3], "La34": [9.36, 0.71, 7.9], "La35": [5.45, 5.25, 4.05], "La36": [9.36, 4.45, 4.96], "La37": [0.07, 0.48, 10.92], "La38": [1.88, 3.38, 5.0], "La39": [3.7, 8.69, 3.12], "O40": [1.29, 7.78, 7.06], "O41": [9.64, 0.12, 10.1], "O42": [6.62, 1.69, 10.95], "O43": [0.68, 1.42, 6.04], "O44": [7.0, 8.5, 1.05], "O45": [8.78, 3.09, 10.68], "O46": [7.85, 4.75, 8.45], "O47": [10.32, 2.72, 6.73], "O48": [5.09, 5.92, 8.73], "O49": [0.65, 10.6, 4.66], "O50": [2.71, 0.61, 10.42], "O51": [10.71, 8.88, 6.57], "O52": [8.85, 2.06, 4.51], "O53": [3.42, 2.11, 6.47], "O54": [6.28, 10.62, 2.55], "O55": [11.52, 3.2, 4.21], "O56": [5.49, 9.63, 10.47], "O57": [7.5, 9.18, 5.56], "O58": [4.84, 6.54, 6.11], "O59": [4.14, 9.15, 0.79], "O60": [2.59, 5.08, 9.62], "O61": [9.22, 4.46, 2.61], "O62": [2.23, 7.07, 4.05], "O63": [4.69, 6.82, 11.15], "O64": [7.81, 10.96, 0.09], "O65": [1.83, 11.06, 7.26], "O66": [4.22, 9.64, 5.16], "O67": [-0.05, 6.1, 2.98], "O68": [11.06, 9.44, 10.42], "O69": [7.27, 1.94, 8.03], "O70": [8.5, 1.77, 1.54], "O71": [8.41, 5.88, 0.6], "O72": [2.38, 1.5, 3.67], "O73": [8.27, 10.13, 8.27], "O74": [9.85, 11.44, 5.93], "O75": [7.48, 5.72, 5.44], "O76": [6.91, 7.59, 7.59], "O77": [1.32, 3.99, 1.63], "O78": [6.42, 4.71, 10.98], "O79": [11.2, 5.35, 9.08], "O80": [2.66, 5.85, 12.44], "O81": [10.92, 1.37, 0.15], "O82": [5.02, 3.19, 9.2], "O83": [7.24, 7.44, 10.39], "O84": [5.66, 3.89, 6.37], "O85": [4.77, 9.0, 7.75], "O86": [11.01, 5.53, 6.2], "O87": [10.32, 7.76, 0.46], "O88": [5.79, 7.75, 3.93], "O89": [1.85, 9.72, 11.23], "O90": [11.32, 0.68, 3.07], "O91": [0.34, 10.52, 1.32], "O92": [1.78, 7.91, 1.48], "O93": [3.21, 4.65, 3.4], "O94": [5.77, 2.87, 2.82], "O95": [1.49, 4.3, 7.12], "O96": [9.46, 7.66, 8.78], "O97": [2.02, 0.97, 1.05], "O98": [0.25, 3.07, 9.37], "O99": [-0.05, 0.22, 8.43], "O100": [5.94, 5.64, 1.81], "O101": [0.79, 7.34, 10.96], "O102": [4.95, 0.15, 0.26], "O103": [3.96, 3.14, 11.55], "O104": [9.7, 7.32, 3.42], "O105": [10.92, 4.94, 0.22], "O106": [3.21, 7.97, 9.54], "O107": [2.75, 10.79, 2.68], "O108": [4.66, 0.71, 8.61], "O109": [5.71, 0.85, 5.55], "Y110": [8.66, 9.44, 10.55]}}, "gap_in_hse06_ev": 5.45, "gap_in_r2scan_ev": 4.37, "levels": [{"charges": "+1/0", "above_valence_edge_in_hse06_ev": 0.74, "below_conduction_edge_in_hse06_ev": 4.71, "above_valence_edge_in_r2scan_ev": 0.12, "notes_on_hse06": ["Here a carrier lies mainly on the film's atoms beyond the defect's first neighbours at charge +1, in a trap that the film has anyway or that the defect made."]}, {"charges": "0/−1", "above_valence_edge_in_hse06_ev": 5.16, "below_conduction_edge_in_hse06_ev": 0.29, "above_valence_edge_in_r2scan_ev": 4.27, "notes_on_hse06": ["Here a carrier lies mainly on the film's atoms beyond the defect's first neighbours at charge −1, in a trap that the film has anyway or that the defect made."]}], "states_in_hse06": [{"charge": "+1", "unpaired_electrons": 1, "carriers": "some trapped elsewhere in the film", "lowest_of_the_charges_tried_at_fermi_levels": "below 0.74 eV", "formation_energy_in_r2scan_ev": -0.12, "correction_included_in_hse06_ev": 0.02, "bonds_of_the_added_Y": "O at 2.21, O at 2.24, O at 2.29, O at 2.29, O at 2.41, O at 2.44 Å", "atoms_with_most_spin": [{"atom": "O105", "spin": 0.87, "from_the_added_atom_angstrom": 5.4, "bonds": "Hf at 2.35, La at 2.54, La at 2.59, La at 2.66 Å"}], "other_minima": [{"uncorrected_energy_over_this_in_hse06_ev": 0.29, "unpaired_electrons": 1}], "unpaired_electrons_tried_in_either_method": [1], "starts": {"HSE06": 4, "r²SCAN": 10}, "largest_force_ev_per_angstrom": 0.016, "relaxed_positions_of_atoms_that_moved_over_0.15_angstrom": {"La22": [0.77, 4.81, 10.97], "La27": [9.04, 5.89, 10.18], "O44": [6.87, 8.47, 1.15], "O54": [6.38, 10.72, 2.48], "O56": [5.29, 9.65, 10.45], "O64": [7.84, 10.81, -0.09], "O67": [-0.1, 6.1, 2.73], "O77": [1.27, 4.01, 1.46], "O83": [7.28, 7.66, 10.44], "O105": [10.8, 4.8, 0.15], "Y110": [8.76, 9.57, 10.34]}}, {"charge": "0", "unpaired_electrons": 0, "lowest_of_the_charges_tried_at_fermi_levels": "above 0.74 eV and below 5.16 eV", "formation_energy_in_r2scan_ev": 0.01, "bonds_of_the_added_Y": "O at 2.22, O at 2.24, O at 2.29, O at 2.30, O at 2.40, O at 2.43, O at 3.00 Å", "unpaired_electrons_tried_in_either_method": [0], "starts": {"HSE06": 2, "r²SCAN": 8}, "largest_force_ev_per_angstrom": 0.005, "relaxed_positions_of_atoms_that_moved_over_0.15_angstrom": {"O44": [6.83, 8.46, 1.18], "O56": [5.29, 9.66, 10.46], "O64": [7.85, 10.78, -0.08], "O83": [7.27, 7.65, 10.47], "Y110": [8.77, 9.52, 10.37]}}, {"charge": "−1", "unpaired_electrons": 1, "carriers": "some trapped elsewhere in the film", "lowest_of_the_charges_tried_at_fermi_levels": "above 5.16 eV", "formation_energy_in_r2scan_ev": 4.27, "correction_included_in_hse06_ev": 0.14, "bonds_of_the_added_Y": "O at 2.23, O at 2.24, O at 2.28, O at 2.31, O at 2.41, O at 2.43, O at 2.92 Å", "atoms_with_most_spin": [{"atom": "La33", "spin": 0.31, "from_the_added_atom_angstrom": 5.0, "bonds": "O at 2.35, O at 2.38, O at 2.39, O at 2.44, O at 2.65 Å"}, {"atom": "La29", "spin": 0.17, "from_the_added_atom_angstrom": 6.5, "bonds": "O at 2.31, O at 2.34, O at 2.41, O at 2.44, O at 2.65 Å"}], "unpaired_electrons_tried_in_either_method": [1], "starts": {"HSE06": 2, "r²SCAN": 9}, "largest_force_ev_per_angstrom": 0.035, "relaxed_positions_of_atoms_that_moved_over_0.15_angstrom": {"Hf12": [2.76, 10.92, 0.76], "O44": [6.86, 8.49, 1.17], "O45": [8.85, 2.93, 10.57], "O50": [2.64, 0.81, 10.27], "O54": [6.13, 10.69, 2.46], "O56": [5.27, 9.64, 10.44], "O64": [7.83, 10.81, -0.07], "O83": [7.27, 7.65, 10.48], "Y110": [8.79, 9.52, 10.4]}}]}